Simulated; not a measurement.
{"step": "SiH3N(CH3)2* → SiH2N(CH3)2* + H*", "face": "C54-TiSi₂(111)", "about": "Part of a network of reactions for the thermal atomic layer deposition of TiSi2 on itself. The slab was cut from the crystal at rev-vdW-DF2's lattice (a = 4.805, b = 8.267, c = 8.541 Å), and is 6.9 Å thick, with its lowest 42% of atoms held and Si outermost. In rev-vdW-DF2 it had the lowest surface energy of 26 endings of 9 low-index faces that aren't polar, each in its smallest cell, at chemical potentials midway between those of the film's equilibria with its two neighbouring solids. In rev-vdW-DF2's tests of this slab with Cl, CO and an adatom, a finer k-mesh than the energies' moved an energy of adsorption by up to 0.01 eV (1.1%), a wider cell (where the site was the same) by 0.006 eV (0.5%), and more held layers by 0.04 eV (3.5%), where the percentages are of those energies' mean size. The film is taken to be this form of the crystal, though it may grow in another, or be amorphous.", "method": "Plane-wave PAW DFT in our DFT code. rev-vdW-DF2 made the structures and vibrations, from starts that learned potentials proposed, and r²SCAN+rVV10, optB88-vdW and RPBE are single points on those structures. optB88-vdW is close kin to rev-vdW-DF2, so their agreement shows little, and RPBE has no dispersion, so it binds large fragments too weakly. A star marks what is adsorbed. Each fragment is alone in its cell on a clean face, where a film that grows is crowded and rough. Energies are electronic, with no zero-point energy unless they say so. The slab is Ti24Si48, with its lowest 30 atoms held, in a cell of 1.36 nm² by 25 Å, with a dipole correction. Its k-mesh is 2×2 shifted for structures and 3×3 for energies, which are extrapolated from a Gaussian smearing of 0.2 eV. Each energy had a search for lower electronic states. rev-vdW-DF2's also tested for a magnet, and the other methods have spin only where it found one. Wavenumbers are with the slab held still, so by the reduced mass the stretch of a bond to one of its atoms is too low, by up to about half where that atom is much the lighter. Reactants and products are each at their lowest found, and apart, from runs that aren't among those timed here. For a metal complex that any cycle doses, a whole silane, H2, O2, O3 and N2O, that is only among the forms in which it lands from the gas. Free molecules and solids were relaxed in rev-vdW-DF2 too, in cells and meshes of their own, and each method has one cutoff for them and the slab. Atoms count as bonded within 1.22 times the sum of their covalent radii plus 0.1 Å, and hollows of different stacking aren't told apart.", "search": "The learned potential PET-MAD began 18 scans and 40 guesses with the bonds half made, and refined the lowest, which it also tried at 24 other places. Another learned potential climbed from 32 copies of the lowest tops. DFT tried 4 of the lowest paths, and a lower one may exist. Moves between sites and conformers are taken to be faster than the step. One calculator jumped between all these structures, which is the likely cause of any warning on its trajectory's energy.", "known_errors": ["Against 15 barriers of small molecules on Ru, Rh, Ir and NiAl, derived from measurements (three are those of functionals that match molecular beams, one of them RPBE), the mean absolute error was 0.41 eV (46% of the mean size) in rev-vdW-DF2, 0.50 (55%) in r²SCAN+rVV10, 0.35 (39%) in optB88-vdW and 0.16 (18%) in RPBE. On average rev-vdW-DF2 put the 7 from the gas 0.56 eV (77%) too low, the 5 splittings on the surface 0.29 eV (31%) too low and the 3 recombinations 0.28 eV (22%) too high. In rev-vdW-DF2, 29 differences between them of over 0.2 eV (0.87 on average) were 58% off, and 86% had the right sign. So rev-vdW-DF2 missed our pass mark (0.2 eV and 25%, with differences under 50% off and 85% right in sign). RPBE met it. Trends between faces are barely tested. No measured case had a halogen, a precursor or a large ligand, or was on Mo or a silicide.", "A random 162 steps were searched again on PET-MAD alone, about three times as hard and from another seed. In rev-vdW-DF2 its top was over 0.1 eV lower (about 14% of a typical barrier) in 24, and that much higher in 11. Only 10 of the lower ones were converged saddles that lead to the products, and those were at most 0.5 eV lower.", "As a test of the program alone, VASP made r²SCAN+rVV10 single points on the same structures for 1099 steps of smaller fragments without spin. Its barriers differed from our DFT code's by a mean 0.004 eV (0.6% of their mean size), and by at most 0.03."], "outcome": "The top is a saddle that was converged on DFT's forces, with a negative curvature along its mode. DFT relaxations from its two sides gave the structures before and after it. Those could stop at 0.05 eV/Å, so either may be a shelf and no true minimum.", "top_above_the_reactants_eV": {"rev-vdW-DF2": 0.02, "r²SCAN+rVV10": 0.01, "optB88-vdW": 0.03, "RPBE": 0.01, "range": "0.02 eV, of values near zero (0.02 eV without RPBE)"}, "top_above_the_free_molecule_eV": {"rev-vdW-DF2": -1.01, "r²SCAN+rVV10": -1.1, "optB88-vdW": -0.92, "RPBE": 0.0, "range": "1.10 eV, 145% of their mean size (0.18 eV without RPBE)", "signs": "too near zero to tell"}, "reaction_energy_eV": {"rev-vdW-DF2": -0.5, "r²SCAN+rVV10": -0.47, "optB88-vdW": -0.51, "RPBE": -0.47, "range": "0.04 eV, 8% of their mean size (0.04 eV without RPBE)", "signs": "agree"}, "rates": {"about": "By transition-state theory, at kT/h over the highest in free energy of the top and the two sides, with no tunnelling, diffusion or count of equivalent paths. Where two fragments meet, a constant is per site, and is to be multiplied by both coverages. The adsorbate's atoms vibrate harmonically on a rigid slab, with imaginary modes and those under 50 cm⁻¹ raised to that, which understates the entropy of what is loosely bound.", "°C": [200, 300, 400], "forward": {"rev-vdW-DF2_zero_point_change_to_the_top_eV": -0.02, "rev-vdW-DF2_prefactor_over_the_top_at_300_°C_per_s": "8.3e+12", "log10_rate_constant_per_s": {"rev-vdW-DF2": [12.9, 12.9, 12.9], "r²SCAN+rVV10": [13.0, 13.0, 13.1], "optB88-vdW": [12.8, 12.8, 12.9], "RPBE": [13.0, 13.0, 13.0], "range": [0.2, 0.2, 0.2], "range_without_RPBE": [0.2, 0.2, 0.2]}}, "backward": {"rev-vdW-DF2_zero_point_change_to_the_top_eV": -0.03, "rev-vdW-DF2_prefactor_over_the_top_at_300_°C_per_s": "1.4e+13", "log10_rate_constant_per_s": {"rev-vdW-DF2": [7.8, 8.8, 9.5], "r²SCAN+rVV10": [8.3, 9.2, 9.8], "optB88-vdW": [7.6, 8.6, 9.3], "RPBE": [8.2, 9.1, 9.7], "range": [0.7, 0.6, 0.5], "range_without_RPBE": [0.7, 0.6, 0.5]}}, "from_the_gas": {"about": "Of an ideal gas that is trapped at every collision, and then either leaves or takes this step, on 15 sites a nm².", "collisions_per_site_and_s_at_10_Pa": [9300.0, 8500.0, 7800.0], "log10_chance_per_collision": {"rev-vdW-DF2": [0.0, 0.0, 0.0], "r²SCAN+rVV10": [0.0, 0.0, 0.0], "optB88-vdW": [0.0, 0.0, 0.0], "RPBE": [-5.5, -5.3, -5.2], "range": [5.5, 5.3, 5.2], "range_without_RPBE": [0.0, 0.0, 0.0]}}}, "in_rev-vdW-DF2": {"apart": {"SiH3N(CH3)2*": "N to 1 Si; Si to 1 Si and 1 Ti; H to 1 Ti", "SiH2N(CH3)2*": "N to 1 Si; Si to 2 Si and 1 Ti", "H*": "H to 1 Si and 1 Ti"}, "along_the_path": {"before": {"eV_against_the_top_on_the_structures_mesh": -0.02, "parting_Si10–H12_Å": 1.74, "bonded": "N to 1 Si; Si to 1 Si and 1 Ti; H to 1 Ti"}, "top": {"eV_against_the_top_on_the_structures_mesh": 0.0, "parting_Si10–H12_Å": 1.74, "bonded": "N to 1 Si; Si to 1 Si and 1 Ti; H to 1 Ti"}, "after": {"eV_against_the_top_on_the_structures_mesh": -0.25, "parting_Si10–H12_Å": 2.27, "bonded": "N to 1 Si; Si to 1 Si and 1 Ti; H to 1 Si and 1 Ti"}}, "at_the_top": {"bonds_to_the_slab_Å": {"N5–Si(s)": [1.97], "Si10–Si(s)": [2.56], "Si10–Ti(s)": [2.67], "H12–Ti(s)": [1.81]}, "own_bonds_Å": {"C1–N5": 1.48, "N5–C6": 1.48, "N5–Si10": 1.89, "Si10–H11": 1.5, "Si10–H12": 1.74, "Si10–H13": 1.5}, "bader_charge_e": -0.52, "bader_charges_e": {"C1": 0.29, "N5": -1.52, "C6": 0.29, "Si10": 2.08}, "work_function_eV": {"clean": 4.68, "with_it": 3.99}, "d_band_centre_of_the_bonded_atoms_when_clean_eV": 1.13, "largest_move_of_a_slab_atom_Å": 0.19, "wavenumbers_cm-1": "261i 39 69 104 183 193 221 241 265 282 333 433 446 531 712 827 875 880 905 1022 1073 1116 1142 1215 1388 1413 1421 1430 1439 1448 1512 2098 2120 2918 2922 2986 2988 3017 3020", "structure_Å": "C1 0.00 0.00 2.75; H2 -0.84 -0.70 2.62; H3 -0.28 0.97 2.30; H4 0.21 0.14 3.82; N5 1.20 -0.54 2.07; C6 1.61 -1.84 2.64; H7 0.79 -2.57 2.51; H8 2.50 -2.21 2.12; H9 1.84 -1.72 3.71; Si10 2.57 0.71 1.73; H11 2.14 1.90 2.52; H12 3.78 1.15 0.55; H13 3.69 0.03 2.48; Si(s) 1.03 -0.52 0.11; Ti(s) 2.68 1.23 -0.88"}}, "run_times": ["a search for a fragment's poses with the learned potential PET-MAD (85 atoms): 1,448 s on 16 vCPUs (AMD EPYC).", "a search for a step's saddles with the learned potential PET-MAD (85 atoms): 669 s on 16 vCPUs (AMD EPYC).", "rev-vdW-DF2 search for a saddle and its ends in our DFT code, with the learned potential PET-MAD choosing the steps, 2 runs (85 atoms): 412 to 794 s each on 16 vCPUs (AMD EPYC).", "rev-vdW-DF2 relaxation of a slab in our DFT code (72 atoms): 25 s on 16 vCPUs (AMD EPYC).", "rev-vdW-DF2 single point on a slab in our DFT code, with a search for lower electronic states, 3 runs (72 to 85 atoms): 14 to 321 s each on 16 vCPUs (AMD EPYC).", "r²SCAN+rVV10 single point on a slab in our DFT code, with a search for lower electronic states, 2 runs (72 to 85 atoms): 85 to 174 s each on 16 vCPUs (AMD EPYC).", "optB88-vdW single point on a slab in our DFT code, with a search for lower electronic states, 2 runs (72 to 85 atoms): 27 to 59 s each on 16 vCPUs (AMD EPYC).", "RPBE single point on a slab in our DFT code, with a search for lower electronic states, 2 runs (72 to 85 atoms): 19 to 49 s each on 16 vCPUs (AMD EPYC).", "searches for saddles and their ends with a learned potential, and not DFT (85 atoms): 22 s on one shared H100.", "rev-vdW-DF2 force constants of an adsorbate by finite differences in our DFT code, 3 runs (85 atoms): 347 to 607 s each on 16 vCPUs (AMD EPYC)."]}